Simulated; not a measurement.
{"title": "On HfF₄(100), Al(C₂H₅)₃ hands one C₂H₅ to one Hf atom, and leaves with one of the surface's halogen atoms", "sort": "barrier of a ligand exchange", "process": "A model of a step in thermal atomic layer etching. Materials and reagents are varied systematically, so this pair needn't be a known or workable etch.", "equation": "F* + Al(C₂H₅)₃ → C₂H₅* + AlF(C₂H₅)₂", "notation": "A star marks what is bound to the surface. Each gas is the one written molecule, though some would condense or form dimers, as those of Al and Ga do strongly.", "surface": "HfF₄(100). The reacting atom is one of the top Hf atoms, chosen for its low coordination. It starts with 6 F as neighbours, of which 1 F is terminal. Only paths that hand the ligand to that atom were searched.", "series": [{"series": "On fluorides and fluorinated surfaces, Al(C₂H₅)₃ hands one C₂H₅ to a metal atom, and leaves with one of the surface's halogen atoms", "what_changes": "the surface", "here": "HfF₄(100)"}, {"series": "On surfaces of HfF₄, Al(C₂H₅)₃ hands one C₂H₅ to a metal atom, and leaves with one of the surface's halogen atoms", "what_changes": "the face or the site", "here": "HfF₄(100)"}, {"series": "On HfF₄(100), AlL₃ hands one L to one Hf atom, and leaves with one of the surface's halogen atoms", "what_changes": "the ligand L", "here": "C₂H₅"}], "method": {"slab": "The slab was cut from the crystal, at r²SCAN+rVV10's lattice, as a stoichiometric and nonpolar one whose ending the learned potential PET-MAD chose. Both its sides were relaxed in r²SCAN+rVV10 before its lowest atoms were held. For this record DFT relaxed all but the 54 held atoms of the slab's 160 (Hf₃₂F₁₂₈), in a periodic cell of 12.51 by 12.51 Å at 104° (1.52 nm²) that is 30 Å high.", "dft": "Plane-wave PAW DFT, with a cutoff of 570 eV (around which the plane waves fade out), the Γ point alone, Gaussian smearing of 0.02 eV and a dipole correction. Each gas is one molecule in a box, at the same cutoff. Structures were converged on r²SCAN+rVV10's own forces, to 0.03 eV/Å unless a doubt says otherwise, by our optimiser, in which a learned potential only chooses the next point. Each energy is then a single point with a search for lower electronic states, magnetic ones included. The values in HSE06-D3(BJ), rev-vdW-DF2, RPBE and ωB97M-V are such single points on r²SCAN+rVV10's structures, and not those methods' own minima or saddles. RPBE has no dispersion term, so can put a state that dispersion binds, as it does a large adsorbed molecule, far too high.", "search": "Paths were searched with the potential PET-MAD (PET-MAD-S 1.6, learned from r²SCAN without spin), with D3(BJ) added. From 45 choices of reacting atoms it relaxed 224 poses with the bonds half made, tried to climb from 44 of them to saddles, and drove the bonds from 52 other starts, and found 38 paths, repeats included. The choices were of these sorts: Al goes to a terminal F of the same Hf atom; Al goes to a terminal F that isn't bonded to that Hf atom; Al goes to a bridging F of the same Hf atom; Al goes to a bridging F that isn't bonded to that Hf atom. 5 of the lowest paths were then tried in DFT. The record gives one that runs downhill from the gas if there is one, and otherwise the lowest, preferring those without side reactions. Each saddle has a negative curvature in DFT, and was followed down on both sides. A lower path, or another reaction altogether, may exist. Any barrier between the gas and the path's start wasn't searched for in DFT. Where a path's products lie above its saddle, it was ranked mostly by their energy in the potential. The potential also searched for deeper bound states, from about 30 starts in which the ligand had already passed. In r²SCAN+rVV10, none had a rise to the products over 0.1 eV above the path's largest.", "zero_point_terms": "They are harmonic, from the vibrations of 14 atoms at and around the reacting bonds, with all the others held. None is given for a value whose free molecule isn't wholly among those atoms.", "warnings": "The optimiser's points go through the program's interface for dynamics, which can warn of a trajectory's energy whenever the search jumps to an unrelated structure. A real change of electronic state at a given structure shows against its single point, and is then listed as a doubt."}, "known_errors": ["This sort missed our check against the temperatures at which chlorosilanes begin to exchange Cl for F on fluoride powders, which tests only an order. Over 14 cases, the path's highest point over the free reagent in r²SCAN+rVV10 put 16 of 22 like pairs (73%) in the measured order, where the mark was 75% and chance gives 50%. No other reagent or sort of surface was tested. Si(CH₃)₄, which doesn't react, lay above SiCl₄ on 5 of the 5 fluorides that have both values, where the mark was 5 of 6. No single step's measured barrier was found.", "A search with twice the effort and another seed led DFT to a highest saddle or a product over 0.1 eV lower in 8 of 28 repeated cases (by up to 1.19 eV), and to another sort of outcome in 3. On bare oxides alone, it found a lower one in 4 of 7. A finer k-mesh changed 14 cases' energies by 0.003 eV on average (0.4% of their mean size), and by at most 0.01.", "Molecules and crystals passed our check of the changes between like cases, against measured or tabulated enthalpies, which include the vibrations that these energies lack. r²SCAN+rVV10's mean errors, with their shares of the enthalpies' mean size, were 0.17 eV (5%) for 19 sublimations of halides, 0.10 eV (9%) for 13 gaseous dimers and adducts, 0.31 eV (33%) for 9 gas reactions that each exchange two to four F for Cl (half of it from InF₃ alone) and 0.33 eV (35%) for 4 reactions that form gaseous acetylacetonates. In the first two groups its values mostly lie above the enthalpies. On r²SCAN+rVV10's structures the four shares were 4, 8, 50 and 52% in HSE06-D3(BJ); 11, 10, 39 and 46% in rev-vdW-DF2; 43, 42, 41 and 53% in RPBE; 4, 5, 35 and 24% in ωB97M-V.", "Energies are electronic ones, extrapolated to no smearing, with no zero-point, thermal or entropy terms and no spin–orbit coupling. They hold for this slab and coverage, and the slab's size wasn't varied for this case."], "reacting_bonds": {"site_and_mechanism": "Al goes to a terminal F of the same Hf atom", "bonds_to_form": ["C176–Hf30", "Al161–F148"], "bonds_to_break": ["Al161–C176"], "bonds_free_to_break_or_stay": ["F148–Hf30"]}, "outcome": "One saddle was found on the path. The step's largest rise is from intermediate 1 to the products apart.", "values": [{"quantity": "barrier", "definition": "The energy of the saddle less that of the path's start.", "eV": {"r²SCAN+rVV10": 0.26, "HSE06-D3(BJ)": 0.24, "rev-vdW-DF2": 0.21, "RPBE": 0.13, "ωB97M-V": 0.2}, "agreement": "The slab's 4 methods with dispersion span 0.06 eV, or 23% of r²SCAN+rVV10's value.", "zero_point_term_to_add_eV": {"r²SCAN+rVV10": -0.03}}, {"quantity": "saddle's energy from the gas", "definition": "The energy of the saddle less that of the reactants apart. It's negative where the saddle lies below the gas's level.", "eV": {"r²SCAN+rVV10": -1.52, "HSE06-D3(BJ)": -1.4, "rev-vdW-DF2": -1.12, "RPBE": 0.34, "ωB97M-V": -1.55}, "agreement": "The slab's 4 methods with dispersion agree on the sign, and span 0.43 eV, or 28% of r²SCAN+rVV10's value. RPBE, without dispersion, has the opposite sign to r²SCAN+rVV10."}, {"quantity": "reverse barrier", "definition": "The energy of the saddle less that of intermediate 1. Each method takes its own largest such value, among the sound states that it calculated, so in RPBE it's from the path's end to the saddle.", "eV": {"r²SCAN+rVV10": 0.52, "HSE06-D3(BJ)": 0.49, "rev-vdW-DF2": 0.45, "RPBE": 0.51, "ωB97M-V": 0.49}, "agreement": "The slab's 4 methods with dispersion span 0.07 eV, or 13% of r²SCAN+rVV10's value.", "zero_point_term_to_add_eV": {"r²SCAN+rVV10": -0.01}}, {"quantity": "largest rise", "definition": "Each method's own largest rise from one state to a later one, between the reactants and the products, among the states that it calculated. In r²SCAN+rVV10 it's from intermediate 1 to the products apart.", "eV": {"r²SCAN+rVV10": 2.13, "HSE06-D3(BJ)": 1.97, "rev-vdW-DF2": 1.72, "RPBE": 0.5, "ωB97M-V": 2.13}, "agreement": "The slab's 4 methods with dispersion span 0.41 eV, or 19% of r²SCAN+rVV10's value."}, {"quantity": "adsorption energy", "definition": "The energy of the path's start less that of the reactants apart. It's negative where the gas binds. That state is a chemically bound adduct, with Al161–F148 formed. Only places near the reacting sites were searched.", "eV": {"r²SCAN+rVV10": -1.78, "HSE06-D3(BJ)": -1.64, "rev-vdW-DF2": -1.34, "RPBE": 0.21, "ωB97M-V": -1.75}, "agreement": "The slab's 4 methods with dispersion agree on the sign, and span 0.44 eV, or 25% of r²SCAN+rVV10's value. RPBE, without dispersion, has the opposite sign to r²SCAN+rVV10."}, {"quantity": "reaction energy", "definition": "The energy of the products apart less that of the reactants apart. It's negative where the step releases energy. The surface after was relaxed from this path's end, and may not be in its lowest form.", "eV": {"r²SCAN+rVV10": 0.09, "HSE06-D3(BJ)": 0.07, "rev-vdW-DF2": 0.14, "RPBE": 0.33, "ωB97M-V": 0.1}, "agreement": "The slab's 4 methods with dispersion agree on the sign, and span 0.07 eV. RPBE, without dispersion, has the same sign as r²SCAN+rVV10."}, {"quantity": "reaction energy before anything leaves", "definition": "The energy of the path's end less that of the reactants apart.", "eV": {"r²SCAN+rVV10": -1.98, "HSE06-D3(BJ)": -1.87, "rev-vdW-DF2": -1.54, "RPBE": -0.17, "ωB97M-V": -1.97}, "agreement": "The slab's 4 methods with dispersion agree on the sign, and span 0.44 eV, or 22% of r²SCAN+rVV10's value. RPBE, without dispersion, has the same sign as r²SCAN+rVV10."}, {"quantity": "desorption energy of what leaves", "definition": "The energy of the products apart less that of the path's end. It includes the surface's relaxation afterwards, and no barrier to it was searched for.", "eV": {"r²SCAN+rVV10": 2.07, "HSE06-D3(BJ)": 1.95, "rev-vdW-DF2": 1.69, "RPBE": 0.5, "ωB97M-V": 2.07}, "agreement": "The slab's 4 methods with dispersion agree on the sign, and span 0.38 eV, or 18% of r²SCAN+rVV10's value. RPBE, without dispersion, has the same sign as r²SCAN+rVV10."}, {"quantity": "reaction energy once the surface has settled", "definition": "The same equation's energy, with the surface after in the lowest form that a separate search found for the ligand on that atom. It was relaxed by DFT, at a cutoff of 570 eV throughout, and no path to it was calculated. This record's doubts don't cover that form. r²SCAN+rVV10 chose that product, and in RPBE the path's own is lower.", "eV": {"r²SCAN+rVV10": -0.08, "rev-vdW-DF2": 0.03, "RPBE": 0.46, "HSE06-D3(BJ)": -0.04, "ωB97M-V": -0.06}, "agreement": "The slab's 4 methods with dispersion lie on both sides of zero, and span 0.11 eV. RPBE, without dispersion, has the opposite sign to r²SCAN+rVV10."}], "notes": ["Where two minima follow each other on the path, the saddle between them wasn't located. They can differ in conformation or in bonding.", "The bond Al161–F148 is already made at the path's start, so the reagent is chemically bound there, and any barrier to that bond's forming is unknown.", "No rate is given, since the barrier or the vibrations that were calculated don't support one."], "states": {"about": "All of these are r²SCAN+rVV10's, unless a key names another method. An atom's number is its place in the cell, and a bonded neighbour is any atom within about 1.3 times the sum of the covalent radii, which at a saddle can be a mere contact. Energies count from the surface before the step, with any arriving gas far away. An imaginary wavenumber is from DFT's curvature along a direction that the optimiser's model gave, so its size is a lower limit. Stiff vibrations are the harmonic ones above 1300 cm⁻¹, of the atoms around the reacting bonds alone. A slab's gap and edges are those of the whole thin slab at its k-points, surface states and underside included, so they aren't the material's own. Where a molecule has no bound empty level, its LUMO is a state of its box. The dipole is the whole cell's, and is positive where its positive end is on top.", "in_order": [{"state": "the surface before the step", "is": "a minimum", "lengths_Å": {"F148–Hf30": 1.87}, "bonded_neighbours_Å": {"Hf30": "F148 1.87, F128 2.01, F134 2.02, F117 2.02, F139 2.04, F109 2.11", "F148": "Hf30 1.87"}, "bader_charges_e": {"Hf30": 2.91, "F148": -0.66}, "gap_eV": {"r²SCAN+rVV10": 6.04, "HSE06-D3(BJ)": 7.61}, "band_edges_from_the_vacuum_eV": {"r²SCAN+rVV10": {"highest_filled": -10.82, "lowest_empty": -4.78}, "HSE06-D3(BJ)": {"highest_filled": -11.98, "lowest_empty": -4.38}}, "dipole_e_Å": 0.0}, {"state": "the arriving gas", "is": "a molecule of AlC₆H₁₅", "lengths_Å": {"Al161–C176": 1.96}, "stiff_vibrations_per_cm": [1431, 2979, 3008], "bonded_neighbours_Å": {"Al161": "C176 1.96, C162 1.96, C169 1.96", "C176": "H179 1.10, H178 1.10, C177 1.53, Al161 1.96"}, "bader_charges_e": {"Al161": 2.32, "C176": -0.7}, "homo_lumo_gap_eV": {"r²SCAN+rVV10": 5.06, "HSE06-D3(BJ)": 5.73}}, {"state": "the path's start", "is": "a minimum", "energy_eV": -1.78, "lengths_Å": {"C176–Hf30": 2.35, "Al161–F148": 1.82, "Al161–C176": 2.21, "F148–Hf30": 2.07}, "stiff_vibrations_per_cm": [1439, 2946, 3100], "bonded_neighbours_Å": {"Hf30": "F117 2.05, F128 2.05, F134 2.06, F148 2.07, F109 2.08, F139 2.12, H182 2.30, C176 2.35, C177 2.70", "F148": "Al161 1.82, Hf30 2.07", "Al161": "F148 1.82, C162 1.94, C169 1.95, C176 2.21", "C176": "H179 1.09, H178 1.10, C177 1.55, Al161 2.21, Hf30 2.35"}, "bader_charges_e": {"Hf30": 2.83, "F148": -0.83, "Al161": 2.4, "C176": -0.67, "sum over the atoms from the gas": 0.35}, "gap_eV": {"r²SCAN+rVV10": 2.17, "HSE06-D3(BJ)": 3.21}, "dipole_e_Å": 0.56, "other_bonds_since_the_reactants": "Hf30–C177 and Hf30–H182 formed"}, {"state": "the saddle", "is": "a saddle", "energy_eV": -1.52, "lengths_Å": {"C176–Hf30": 2.21, "Al161–F148": 1.76, "Al161–C176": 2.89, "F148–Hf30": 2.15}, "angles_deg": {"Al161–C176–Hf30": 85, "F148–Hf30–C176": 80, "C176–Al161–F148": 70, "Hf30–F148–Al161": 125}, "imaginary_wavenumber_per_cm": 80, "stiff_vibrations_per_cm": [1432, 3012, 3089], "bonded_neighbours_Å": {"Hf30": "F134 2.05, F117 2.06, F128 2.08, F109 2.11, F139 2.14, F148 2.15, C176 2.21, C177 2.68, H182 2.32", "F148": "Al161 1.76, Hf30 2.15", "Al161": "F148 1.76, C162 1.94, C169 1.94", "C176": "H179 1.09, H178 1.10, C177 1.54, Hf30 2.21"}, "bader_charges_e": {"Hf30": 2.77, "F148": -0.86, "Al161": 2.39, "C176": -0.47}, "gap_eV": {"r²SCAN+rVV10": 2.48, "HSE06-D3(BJ)": 3.52}, "dipole_e_Å": 0.67, "other_bonds_since_the_reactants": "Hf30–C177 and Hf30–H182 formed"}, {"state": "intermediate 1", "is": "a minimum", "energy_eV": -2.04, "lengths_Å": {"C176–Hf30": 2.17, "Al161–F148": 1.81, "Al161–C176": 3.85, "F148–Hf30": 2.14}, "stiff_vibrations_per_cm": [1432, 3053, 3117], "bonded_neighbours_Å": {"Hf30": "F117 2.06, F134 2.07, F128 2.08, F148 2.14, F109 2.16, F139 2.18, C176 2.17, C177 2.71", "F148": "Al161 1.81, Hf30 2.14", "Al161": "F148 1.81, F150 1.88, C162 1.94, C169 1.95", "C176": "H178 1.09, H179 1.09, C177 1.53, Hf30 2.17"}, "bader_charges_e": {"Hf30": 2.75, "F148": -0.85, "Al161": 2.45, "C176": -0.42}, "gap_eV": {"r²SCAN+rVV10": 1.8, "HSE06-D3(BJ)": 2.85}, "dipole_e_Å": 0.32, "other_bonds_since_the_reactants": "Hf30–C177 and F150–Al161 formed"}, {"state": "the path's end", "is": "a minimum", "energy_eV": -1.98, "lengths_Å": {"C176–Hf30": 2.18, "Al161–F148": 1.83, "Al161–C176": 3.86, "F148–Hf30": 2.12}, "stiff_vibrations_per_cm": [1420, 2993, 3042], "bonded_neighbours_Å": {"Hf30": "F117 2.06, F134 2.07, F128 2.07, F148 2.12, F109 2.14, F139 2.17, C176 2.18", "F148": "Al161 1.83, Hf30 2.12", "Al161": "F148 1.83, F150 1.88, C162 1.94, C169 1.94", "C176": "H178 1.10, H179 1.10, C177 1.54, Hf30 2.18"}, "bader_charges_e": {"Hf30": 2.76, "F148": -0.85, "Al161": 2.44, "C176": -0.44}, "gap_eV": {"r²SCAN+rVV10": 1.82, "HSE06-D3(BJ)": 2.86}, "dipole_e_Å": 0.29, "other_bonds_since_the_reactants": "F150–Al161 formed"}, {"state": "the surface after the step", "is": "a minimum", "lengths_Å": {"C176–Hf30": 2.15}, "stiff_vibrations_per_cm": [1392, 2927, 2989], "bonded_neighbours_Å": {"Hf30": "F134 2.01, F128 2.01, F139 2.04, F117 2.05, F109 2.15, C176 2.15", "C176": "H179 1.10, H178 1.11, C177 1.53, Hf30 2.15"}, "bader_charges_e": {"Hf30": 2.74, "C176": -0.51}, "gap_eV": {"r²SCAN+rVV10": 2.78, "HSE06-D3(BJ)": 3.85}, "band_edges_from_the_vacuum_eV": {"r²SCAN+rVV10": {"highest_filled": -7.26, "lowest_empty": -4.48}, "HSE06-D3(BJ)": {"highest_filled": -7.93, "lowest_empty": -4.08}}, "dipole_e_Å": 0.24}, {"state": "the leaving gas", "is": "a molecule of AlC₄H₁₀F", "lengths_Å": {"Al161–F148": 1.66}, "bonded_neighbours_Å": {"F148": "Al161 1.66", "Al161": "F148 1.66, C162 1.95, C169 1.95"}, "bader_charges_e": {"F148": -0.89, "Al161": 2.39}, "homo_lumo_gap_eV": {"r²SCAN+rVV10": 5.49, "HSE06-D3(BJ)": 6.04}}]}, "structures": {"about": "Positions in Å of the reacting groups and the atoms that hold them, with the vacuum along +z. The minima and saddles are r²SCAN+rVV10's. The slab is periodic in its plane, so two bonded atoms may be printed a cell apart.", "the path's start": "Hf30 4.24 6.51 17.89; F109 5.38 5.99 16.23; F117 3.82 4.52 18.12; F128 5.81 7.83 18.07; F134 3.59 8.32 17.15; F139 2.83 6.06 16.37; F148 2.47 6.83 18.90; F150 -0.96 8.24 18.84; Al161 2.94 6.62 20.65; C162 2.00 5.05 21.31; C163 0.48 5.19 21.14; H164 2.24 4.91 22.37; H165 2.34 4.13 20.82; H166 0.20 5.33 20.10; H167 0.09 6.05 21.70; H168 -0.06 4.31 21.49; C169 3.03 8.36 21.53; C170 4.31 9.20 21.44; H171 2.77 8.19 22.58; H172 2.19 8.94 21.12; H173 4.61 9.38 20.40; H174 5.15 8.71 21.94; H175 4.19 10.18 21.90; C176 5.03 6.22 20.08; C177 6.09 5.30 19.44; H178 4.77 5.69 21.01; H179 5.51 7.15 20.39; H180 5.88 4.25 19.62; H181 7.09 5.55 19.79; H182 6.19 5.38 18.33", "the saddle": "Hf30 4.18 6.53 17.91; F109 5.48 5.94 16.34; F117 3.79 4.53 18.12; F128 5.82 7.80 18.08; F134 3.58 8.34 17.16; F139 2.87 6.06 16.29; F148 2.18 6.78 18.64; F150 -0.60 7.84 18.88; Al161 1.72 6.88 20.34; C162 1.26 5.22 21.22; C163 -0.24 5.08 21.54; H164 1.83 5.23 22.17; H165 1.62 4.34 20.68; H166 -0.83 5.01 20.63; H167 -0.61 5.94 22.11; H168 -0.44 4.18 22.13; C169 1.66 8.62 21.18; C170 2.95 9.15 21.82; H171 0.90 8.49 21.96; H172 1.26 9.36 20.50; H173 3.70 9.39 21.07; H174 3.40 8.43 22.51; H175 2.76 10.06 22.39; C176 4.57 6.40 20.08; C177 5.80 5.53 19.79; H178 3.91 5.87 20.78; H179 4.86 7.36 20.52; H180 5.67 4.50 20.13; H181 6.72 5.95 20.20; H182 6.05 5.41 18.71", "the path's end": "Hf30 4.17 6.53 17.97; F109 5.49 5.95 16.39; F117 3.91 4.49 18.04; F128 5.85 7.73 18.14; F134 3.60 8.36 17.17; F139 2.80 6.02 16.36; F148 2.26 6.89 18.81; F150 -0.42 7.64 18.85; Al161 0.95 7.17 20.05; C162 0.35 5.49 20.83; C163 -0.90 5.70 21.70; H164 1.15 5.05 21.44; H165 0.14 4.74 20.06; H166 -1.73 6.11 21.11; H167 -0.71 6.40 22.52; H168 -1.26 4.77 22.13; C169 1.22 8.79 21.09; C170 2.58 8.92 21.80; H171 0.43 8.77 21.85; H172 1.03 9.69 20.50; H173 3.39 9.05 21.07; H174 2.82 8.03 22.39; H175 2.62 9.78 22.47; C176 4.68 6.17 20.06; C177 5.99 5.36 20.13; H178 3.88 5.63 20.57; H179 4.80 7.13 20.57; H180 5.87 4.36 19.70; H181 6.31 5.21 21.16; H182 6.82 5.86 19.62"}, "run_times": ["search for a molecule's low forms with the learned potential OrbMol-v2, 2 runs (16 to 22 atoms): 86 to 101 s each on 8 vCPUs (AMD EPYC).", "search for the step's paths with the learned potential PET-MAD and D3(BJ) (182 atoms): 27,211 s on 16 vCPUs (AMD EPYC).", "r²SCAN+rVV10 relaxation, with the learned potential PET-MAD choosing the steps, 12 runs (160 to 182 atoms): 63 to 1,075 s each on 16 vCPUs (AMD EPYC, Intel Xeon).", "r²SCAN+rVV10 single point, with a search for lower electronic states, 16 runs (160 to 182 atoms): 126 to 1,660 s each on 16 vCPUs (AMD EPYC, AMD EPYC 9755, Intel Xeon).", "r²SCAN+rVV10 relaxation of a molecule in the DFT code, with the learned potential PET-MAD choosing the steps, 3 runs (16 to 22 atoms): 40 to 110 s each on 8 vCPUs (AMD EPYC, Intel Xeon).", "r²SCAN+rVV10 single point of a molecule in the DFT code, with a search for lower electronic states, 5 runs (16 to 22 atoms): 47 to 114 s each on 8 vCPUs (AMD EPYC, Intel Xeon).", "r²SCAN+rVV10 search for saddles and their ends in the DFT code, with the learned potential PET-MAD choosing the steps (182 atoms): 4,152 s on 16 vCPUs (AMD EPYC).", "rev-vdW-DF2 single point of a molecule in the DFT code, with a search for lower electronic states, 4 runs (16 to 22 atoms): 55 to 99 s each on 8 vCPUs (AMD EPYC, Intel Xeon).", "RPBE single point of a molecule in the DFT code, with a search for lower electronic states, 4 runs (16 to 22 atoms): 22 to 29 s each on 8 vCPUs (AMD EPYC, Intel Xeon).", "HSE06-D3(BJ) single point of a molecule in the DFT code, with a search for lower electronic states (22 atoms): 39 s on 16 vCPUs (AMD EPYC).", "ωB97M-V single point of a molecule in the DFT code, with a search for lower electronic states (22 atoms): 91 s on 16 vCPUs (AMD EPYC).", "HSE06-D3(BJ) single point of a molecule in the DFT code, with a search for lower electronic states (16 atoms): 125 s on 8 vCPUs (Intel Xeon).", "ωB97M-V single point of a molecule in the DFT code, with a search for lower electronic states (16 atoms): 188 s on 8 vCPUs (Intel Xeon).", "rev-vdW-DF2 single point, with a search for lower electronic states, 3 runs (160 to 166 atoms): 76 to 216 s each on 16 vCPUs (AMD EPYC, Intel Xeon).", "RPBE single point, with a search for lower electronic states, 3 runs (160 to 166 atoms): 57 to 100 s each on 16 vCPUs (AMD EPYC).", "HSE06-D3(BJ) single point, with a search for lower electronic states (160 atoms): 26 s on one H100.", "ωB97M-V single point, with a search for lower electronic states, 2 runs (160 atoms): 65 to 72 s each on one H200.", "rev-vdW-DF2 single points on 5 structures in the DFT code, with a search for lower electronic states (182 atoms): 741 s on 16 vCPUs (AMD EPYC).", "RPBE single points on 5 structures in the DFT code, with a search for lower electronic states (182 atoms): 1,928 s on 16 vCPUs (Intel Xeon).", "HSE06-D3(BJ) single points on 5 structures in the DFT code, with a search for lower electronic states (182 atoms): 178 s on one H100.", "ωB97M-V single points on 5 structures in the DFT code, with a search for lower electronic states (182 atoms): 378 s on one H100.", "r²SCAN+rVV10 force constants by finite differences in the DFT code, 6 runs (160 to 182 atoms): 487 to 4,386 s each on 16 vCPUs (AMD EPYC, Intel Xeon).", "r²SCAN+rVV10 force constants by finite differences in the DFT code, 2 runs (16 to 22 atoms): 202 to 452 s each on 8 vCPUs (Intel Xeon).", "search for bound states with the learned potential PET-MAD and D3(BJ) (182 atoms): 677 s on 16 vCPUs (AMD EPYC).", "HSE06-D3(BJ) single point, with a search for lower electronic states (160 atoms): 29 s on one H200.", "search for low forms with the learned potential PET-MAD and D3(BJ) (166 atoms): 2,255 s on 16 vCPUs (AMD EPYC).", "HSE06-D3(BJ) single point, with a search for lower electronic states (166 atoms): 2,490 s on 16 vCPUs (Intel Xeon).", "a run of the DFT code that needed more memory (166 atoms): 2,056 s on 16 vCPUs (Intel Xeon).", "ωB97M-V single point, with a search for lower electronic states (166 atoms): 3,121 s on 32 vCPUs (AMD EPYC).", "r²SCAN+rVV10 relaxation of a molecule in the DFT code, with the learned potential OrbMol-v2 choosing the steps, 2 runs (16 to 22 atoms): 45 to 56 s each on 16 vCPUs (AMD EPYC).", "HSE06-D3(BJ) single point of a molecule in the DFT code, with a search for lower electronic states, 2 runs (16 to 22 atoms): 11 to 19 s each on one H200.", "ωB97M-V single point of a molecule in the DFT code, with a search for lower electronic states, 2 runs (16 to 22 atoms): 24 to 29 s each on one H200."]}